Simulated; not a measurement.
{"material": "amorphous SiO₂/largely crystalline HfO₂ with an oxide layer of 50% In and 50% U", "family": "dipole layers between amorphous silica and largely crystalline hafnia", "design": {"dopant": "U", "codopant": "In", "share": 50}, "added_cations_1e14_per_cm2": {"In": 3.63, "U": 3.63}, "method": "Learned potentials made this structure. NEP89 quenched the two films, and PET-MAD relaxed them, and then, with every mass set to 25 u, melted the middle of the stack at 5000 K, held it at 3200 K for 4.5 ps, cooled it to 1400 K in 9 ps and then to 100 K, and relaxed it. r²SCAN at 500 eV (PAW, Γ point, dipole correction) then relaxed it for up to 12 steps, towards 0.12 eV/Å. Atoms tagged 0 stayed where the potentials put them, and those tagged 2 moved as one body. The undoped stacks' and crystalline oxides' values were calculated beforehand in the DFT code, with the same PAW files. A threshold shift is the vacuum step of a blank, which is the same stack with a layer of HfO₂, less this stack's.", "check_against_measurements": "This method missed its check: for six elements, differences between mean shifts were 0.32 V off, where 0.25 was allowed and predicting no change gives 0.44. That supports a large change's direction, and not its size. The other quantities are unchecked. No measured shift was compared for In. No measured shift was compared for U.", "limits": "There is no silicon channel, gate metal or fixed charge, and the layer was put at the interface by hand. The potentials have no explicit long-range electrostatics. PET-MAD's energies favour large dipoles more than r²SCAN's do, so it probably exaggerates differences between layers. The slab's free faces can set its gap. The melt's height is fixed by an assumed volume for each oxide, which the added thickness mostly repeats.", "note": "This is one small glass. Its step scatters from glass to glass by 0.6 to 1.2 V, depending on the layer, so only the mean of many is a prediction. A state's shares are as the DFT code divides it among the atoms, and another division would give other shares.", "zero_of_the_shifts": "The blank only adds HfO₂ to HfO₂, which should shift nothing, yet its vacuum step lies 0.26 ± 0.05 V from that of the stack with no layer, for an unknown cause. So the zero of these shifts is unsure by about that much, and those from the blank were mostly more negative than the measured ones. This layer's mean shift is negative from the blank and positive from the stack with no layer, so the calculation doesn't show which way it moves a threshold.", "threshold_shift_of_all_cells_V": {"mean": -0.14, "standard_error": 0.062, "cells": 125, "mean_from_the_stack_with_no_layer": 0.115}, "r2SCAN": {"vacuum_step_hafnia_less_silica_eV": -1.379, "slab_gap_eV": 1.495, "highest_filled_state_shares": {"O": 0.95, "Si": 0.03, "Hf": 0.0, "U": 0.01, "In": 0.01}, "lowest_empty_state_shares": {"O": 0.12, "Si": 0.0, "Hf": 0.0, "U": 0.87, "In": 0.01}, "threshold_shift_V": -0.038, "largest_force_left_eV_per_angstrom": 0.108, "dopants": {"In": {"effective_coordination_number": 5.13, "oxygen_bond_angstrom": 2.165, "share_of_its_oxygens_on_Si": 0.47, "share_of_its_oxygens_on_Hf": 0.58}, "U": {"effective_coordination_number": 4.65, "oxygen_bond_angstrom": 2.034, "share_of_its_oxygens_on_Si": 0.0, "share_of_its_oxygens_on_Hf": 0.76}}, "Si_O_Si_bridges": 40, "oxygens_on_one_Si": 16, "O_O_bonds": 0}, "structure_from_the_learned_potentials": {"cell_angstrom": [10.5, 10.5, 30.0], "elements": "O O O O O O Si O O O O O Si Si O O Si O O Si O O Si Si O O O Si O Si Si O O O O O Si O O O Si O O Si Si Si O Si Si Si Si Si O O Si Si O O O O O Si O O Si O O O O O O O Hf O Hf Hf O Hf Hf Hf O Hf O O O O O O O Hf Hf O Hf Hf O O O O Hf O O O Hf O O O O Hf O O O O O Hf O O O Hf Hf Hf O Hf O O O Hf Hf O O O O O O O O O O Hf Hf O O O Hf O U O O O O O O In O U O In U O In O O O U O O O O O In O", "tags": "11011101000011110100001111110101011001101010001011111001111110011000000121112121222212212121211121221121211211122111211112222122112212222121112211111111111111111111111111", "positions_angstrom": [[1.495, 3.429, 12.74], [4.061, 3.492, 12.489], [5.738, 10.232, 6.414], [1.685, 5.711, 13.882], [0.231, 5.55, 11.504], [4.988, 2.264, 9.749], [6.43, 6.566, 7.642], [6.498, 3.414, 11.419], [1.25, 0.537, 7.527], [0.655, 1.933, 5.407], [3.642, 8.702, 6.852], [6.142, 5.999, 9.164], [6.192, 6.135, 14.523], [5.104, 6.746, 10.181], [10.047, 1.329, 9.222], [9.822, 4.603, 13.759], [0.728, 7.141, 8.043], [2.284, 1.965, 9.502], [9.621, 7.134, 5.496], [8.644, 1.46, 8.381], [10.139, 5.967, 7.8], [3.02, 0.403, 5.734], [1.571, 6.317, 15.378], [2.892, 2.876, 13.393], [8.856, 7.594, 10.597], [6.884, 0.706, 10.854], [1.559, 10.108, 12.362], [5.478, 8.559, 12.668], [0.461, 9.756, 5.301], [10.465, 2.08, 17.195], [0.999, 1.764, 8.564], [5.365, 8.76, 16.66], [2.16, 6.698, 7.391], [0.833, 7.305, 9.656], [5.473, 7.324, 13.697], [4.944, 6.432, 6.928], [1.363, 0.512, 5.91], [7.644, 2.493, 9.159], [7.52, 3.701, 16.04], [7.773, 0.113, 8.155], [3.755, 1.243, 9.613], [8.379, 9.39, 5.985], [5.228, 9.489, 20.906], [7.14, 9.61, 7.042], [4.124, 10.233, 6.791], [3.674, 7.267, 7.563], [6.685, 6.923, 18.894], [10.28, 2.947, 6.391], [10.361, 7.079, 10.971], [0.172, 9.436, 12.798], [3.112, 10.49, 12.369], [6.534, 2.174, 10.329], [4.074, 9.316, 12.926], [0.056, 8.493, 7.448], [9.87, 8.713, 5.995], [5.377, 4.327, 12.165], [3.142, 1.287, 13.307], [7.768, 6.372, 14.816], [4.819, 5.592, 11.274], [7.124, 4.297, 18.907], [8.961, 1.815, 13.928], [9.252, 5.818, 6.444], [8.962, 2.128, 6.929], [5.638, 8.024, 11.077], [0.666, 4.832, 12.911], [9.746, 4.379, 5.8], [3.961, 7.389, 9.158], [6.796, 8.162, 7.705], [7.65, 5.815, 6.85], [4.055, 0.388, 8.285], [0.745, 3.134, 7.707], [3.648, 0.259, 10.872], [5.18, 6.665, 23.169], [5.127, 4.093, 20.53], [5.242, 0.413, 19.395], [9.155, 4.987, 15.525], [5.179, 2.781, 24.642], [6.836, 8.283, 20.544], [3.43, 4.077, 24.272], [1.94, 0.228, 19.096], [1.68, 2.782, 24.644], [6.931, 9.328, 24.269], [10.43, 0.298, 22.883], [6.93, 2.827, 22.687], [5.163, 6.927, 21.036], [5.182, 8.033, 24.64], [5.18, 10.473, 24.694], [3.523, 1.58, 19.261], [3.428, 2.826, 22.687], [1.639, 5.664, 19.49], [3.43, 9.328, 24.269], [1.823, 9.385, 20.667], [6.928, 4.077, 24.272], [10.368, 2.916, 20.545], [1.759, 9.517, 17.44], [3.041, 4.287, 18.899], [3.43, 0.299, 22.88], [8.544, 9.432, 20.501], [8.678, 6.663, 23.17], [10.433, 8.078, 22.683], [0.016, 7.054, 19.213], [8.696, 1.753, 21.072], [10.43, 9.325, 24.271], [1.507, 1.647, 20.853], [3.431, 5.55, 22.883], [10.487, 4.49, 19.036], [5.286, 1.657, 21.073], [1.679, 6.663, 23.167], [8.843, 8.798, 17.458], [7.609, 9.114, 15.192], [0.002, 6.627, 15.754], [8.68, 8.032, 24.641], [8.679, 10.474, 24.699], [6.959, 2.97, 20.577], [2.111, 5.339, 16.594], [3.425, 6.892, 18.836], [10.431, 2.825, 22.69], [8.581, 0.171, 18.589], [10.393, 8.571, 20.561], [3.35, 3.059, 20.598], [1.61, 4.204, 20.924], [5.181, 1.414, 23.169], [3.431, 8.076, 22.685], [1.68, 5.223, 24.695], [5.179, 5.223, 24.696], [2.87, 3.53, 16.894], [1.68, 1.413, 23.171], [8.681, 2.783, 24.644], [2.292, 7.753, 15.518], [1.873, 6.88, 21.055], [8.676, 5.223, 24.698], [6.928, 5.549, 22.882], [7.702, 0.816, 16.753], [6.933, 8.078, 22.684], [1.679, 8.032, 24.639], [6.932, 0.301, 22.882], [1.681, 10.473, 24.697], [3.567, 8.201, 20.584], [10.429, 4.077, 24.274], [8.515, 6.109, 17.324], [8.707, 4.276, 20.856], [8.553, 6.929, 20.969], [8.682, 1.415, 23.173], [10.428, 5.55, 22.884], [6.314, 2.333, 16.636], [5.964, 4.811, 13.62], [6.8, 9.447, 12.824], [5.019, 1.081, 17.238], [10.219, 3.433, 16.367], [10.303, 9.526, 14.385], [5.684, 6.3, 16.093], [3.419, 8.305, 17.14], [0.339, 7.924, 12.274], [7.062, 7.862, 16.868], [4.839, 3.874, 17.179], [5.083, 5.356, 18.863], [8.703, 5.597, 19.262], [10.076, 0.613, 16.631], [0.199, 8.926, 16.29], [3.713, 9.547, 18.943], [1.571, 2.05, 17.627], [6.734, 9.526, 18.779], [8.168, 0.306, 14.428], [6.92, 1.619, 19.048], [9.375, 10.194, 12.212], [9.667, 2.081, 18.667], [6.425, 1.396, 14.695], [3.022, 3.182, 14.98], [7.882, 9.401, 11.02], [10.467, 10.156, 19.237]]}, "structure_after_r2SCAN": {"cell_angstrom": [10.5, 10.5, 30.0], "elements": "O O O O O O Si O O O O O Si Si O O Si O O Si O O Si Si O O O Si O Si Si O O O O O Si O O O Si O O Si Si Si O Si Si Si Si Si O O Si Si O O O O O Si O O Si O O O O O O O Hf O Hf Hf O Hf Hf Hf O Hf O O O O O O O Hf Hf O Hf Hf O O O O Hf O O O Hf O O O O Hf O O O O O Hf O O O Hf Hf Hf O Hf O O O Hf Hf O O O O O O O O O O Hf Hf O O O Hf O U O O O O O O In O U O In U O In O O O U O O O O O In O", "tags": "11011101000011110100001111110101011001101010001011111001111110011000000121112121222212212121211121221121211211122111211112222122112212222121112211111111111111111111111111", "positions_angstrom": [[1.232, 3.338, 12.338], [3.859, 3.261, 12.188], [5.738, 10.232, 6.414], [1.539, 5.611, 13.485], [-0.007, 5.467, 11.172], [5.006, 2.32, 9.643], [6.43, 6.566, 7.642], [6.402, 3.379, 11.454], [1.25, 0.537, 7.527], [0.655, 1.933, 5.407], [3.642, 8.702, 6.852], [6.142, 5.999, 9.164], [5.826, 6.012, 14.524], [5.058, 6.681, 10.164], [10.048, 1.328, 9.215], [9.61, 4.605, 13.426], [0.728, 7.141, 8.043], [2.288, 1.97, 9.502], [9.621, 7.134, 5.496], [8.644, 1.46, 8.381], [10.139, 5.967, 7.8], [3.02, 0.403, 5.734], [1.476, 6.281, 14.958], [2.585, 2.744, 13.031], [8.714, 7.598, 10.35], [6.811, 0.693, 10.83], [1.537, 9.767, 11.8], [5.374, 8.501, 12.649], [0.461, 9.756, 5.301], [10.373, 2.079, 16.772], [0.999, 1.764, 8.564], [5.408, 8.793, 16.089], [2.16, 6.698, 7.391], [0.801, 7.365, 9.641], [5.254, 7.26, 13.666], [4.944, 6.432, 6.928], [1.363, 0.512, 5.91], [7.663, 2.492, 9.189], [7.5, 3.538, 15.724], [7.773, 0.113, 8.155], [3.778, 1.291, 9.568], [8.379, 9.39, 5.985], [5.174, 9.571, 20.485], [7.14, 9.61, 7.042], [4.124, 10.233, 6.791], [3.674, 7.267, 7.563], [6.725, 7.012, 18.498], [10.28, 2.947, 6.391], [10.177, 7.037, 10.795], [0.145, 9.346, 12.493], [2.99, 10.364, 12.139], [6.509, 2.179, 10.312], [3.976, 9.292, 12.845], [0.056, 8.493, 7.448], [9.87, 8.713, 5.995], [5.153, 4.207, 12.095], [2.672, 1.136, 13.063], [7.422, 6.202, 14.712], [4.682, 5.505, 11.205], [7.119, 4.352, 18.449], [8.992, 1.816, 13.668], [9.252, 5.818, 6.444], [8.962, 2.128, 6.929], [5.601, 7.939, 11.081], [0.458, 4.759, 12.561], [9.746, 4.379, 5.8], [3.961, 7.389, 9.158], [6.796, 8.162, 7.705], [7.65, 5.815, 6.85], [4.055, 0.388, 8.285], [0.745, 3.134, 7.707], [3.768, 0.286, 10.81], [5.144, 6.752, 22.728], [5.074, 4.177, 19.905], [5.164, 0.445, 18.974], [9.004, 4.954, 15.208], [5.143, 2.868, 24.201], [6.779, 8.343, 20.154], [3.394, 4.164, 23.831], [1.912, 0.219, 18.624], [1.644, 2.869, 24.204], [6.895, 9.415, 23.829], [10.394, 0.386, 22.443], [6.894, 2.915, 22.247], [5.15, 7.022, 20.621], [5.146, 8.12, 24.199], [5.144, 10.561, 24.253], [3.47, 1.588, 18.823], [3.392, 2.914, 22.246], [1.612, 5.699, 19.054], [3.394, 9.415, 23.829], [1.808, 9.428, 20.22], [6.892, 4.164, 23.831], [10.352, 2.965, 20.111], [1.712, 9.42, 17.045], [2.953, 4.273, 18.417], [3.394, 0.387, 22.439], [8.494, 9.522, 20.081], [8.642, 6.751, 22.729], [10.397, 8.165, 22.242], [-0.011, 7.092, 18.808], [8.64, 1.819, 20.595], [10.394, 9.412, 23.83], [1.467, 1.716, 20.403], [3.395, 5.637, 22.442], [10.449, 4.514, 18.63], [5.233, 1.765, 20.623], [1.643, 6.751, 22.727], [8.905, 8.786, 17.279], [8.026, 8.879, 14.896], [-0.093, 6.635, 15.316], [8.644, 8.12, 24.2], [8.643, 10.561, 24.258], [6.885, 3.05, 20.111], [2.01, 5.337, 16.194], [3.388, 6.888, 18.393], [10.395, 2.912, 22.249], [8.548, 0.245, 18.285], [10.365, 8.63, 20.138], [3.326, 3.11, 20.138], [1.604, 4.271, 20.5], [5.145, 1.501, 22.728], [3.395, 8.164, 22.244], [1.644, 5.31, 24.254], [5.143, 5.311, 24.256], [2.679, 3.486, 16.478], [1.644, 1.501, 22.731], [8.645, 2.87, 24.204], [2.258, 7.687, 15.073], [1.847, 6.938, 20.612], [8.64, 5.31, 24.257], [6.892, 5.637, 22.441], [7.552, 0.519, 16.348], [6.897, 8.165, 22.243], [1.643, 8.119, 24.198], [6.896, 0.389, 22.441], [1.645, 10.56, 24.256], [3.528, 8.211, 20.135], [10.393, 4.165, 23.833], [8.557, 6.16, 16.98], [8.643, 4.359, 20.442], [8.549, 7.041, 20.563], [8.646, 1.502, 22.732], [10.392, 5.637, 22.443], [6.22, 2.166, 16.181], [5.495, 4.686, 13.639], [6.721, 9.366, 12.795], [4.919, 0.934, 16.774], [10.233, 3.458, 15.964], [10.513, 9.686, 14.073], [5.304, 6.219, 16.09], [3.436, 8.248, 16.665], [0.036, 7.768, 12.208], [7.117, 8.099, 16.586], [4.688, 3.629, 16.654], [5.049, 5.315, 18.087], [8.667, 5.672, 18.882], [9.927, 0.631, 16.201], [0.141, 8.82, 15.915], [3.717, 9.528, 18.462], [1.464, 1.96, 17.224], [6.668, 9.545, 18.35], [8.273, 0.261, 14.127], [6.825, 1.672, 18.565], [9.314, 10.131, 11.99], [9.566, 2.135, 18.224], [6.468, 1.335, 14.273], [2.709, 3.126, 14.586], [7.714, 9.341, 10.886], [10.444, 10.249, 18.854]]}, "run_times": ["melt and quench of 2 cells with the learned potential PET-MAD, 64 runs (170 atoms): 2,720 to 5,560 s each on 4 vCPUs (AMD EPYC, Intel Xeon).", "r²SCAN relaxation, 128 runs (170 atoms): 458 to 3,159 s each on 16 vCPUs (AMD EPYC, Intel Xeon).", "HSE06 single point, 4 runs (170 atoms): 828 to 1,350 s each on 16 vCPUs (AMD EPYC, Intel Xeon)."]}